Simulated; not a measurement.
{"material": "amorphous Si oxynitride with 5% N", "nominal_atomic_percent": {"N": 3.31, "O": 62.81, "Si": 33.88}, "how_its_cells_were_made": "The learned potential PET-MAD-S 1.6 cooled 6 melts of about 100 atoms (starting temperature 4500 K) at 99 K/ps, with its pressure corrected to DFT's, to 45% of their starting temperature, and then to 300 K in a few ps. VASP, in r²SCAN+rVV10 without spin, then relaxed each glass's atoms and volume at 0 K. Springs kept the hot anions from pairing. So fast a quench leaves more disorder than a real glass has, and the composition may really crystallise or unmix.", "cell": "Number 1 of 6. One cell's values scatter about the glass's.", "atoms_in_the_cell": {"N": 4, "O": 64, "Si": 35}, "structure": {"method": "A learned potential's quench, last relaxed in r²SCAN+rVV10 by our DFT code.", "cubic_cell_side_angstrom": 11.38, "positions_angstrom": {"N": [[3.85, 11.36, 5.61], [9.48, 4.84, 0.31], [3.93, 5.39, 1.08], [8.92, 9.18, 1.29]], "O": [[9.38, 6.71, 2.45], [1.66, 10.13, 1.85], [0.44, 6.72, 5.28], [3.18, 3.89, 5.9], [8.04, 11.05, 9.28], [8.16, 11.23, 3.03], [3.49, 0.47, 0.89], [5.28, 4.48, 3.31], [6.71, 9.19, 10.51], [2.25, 1.96, 4.43], [11.07, 8.83, 3.04], [1.23, 11.0, 4.17], [10.01, 4.13, 9.08], [1.36, 0.98, 9.3], [1.5, 0.56, 6.62], [7.67, 2.0, 10.32], [0.87, 0.62, 0.29], [11.26, 9.26, 5.64], [5.85, 1.78, 0.95], [9.84, 9.08, 7.77], [2.06, 7.37, 0.04], [6.55, 7.91, 6.09], [5.7, 0.18, 10.36], [7.14, 6.3, 4.23], [0.47, 5.45, 10.54], [0.73, 4.08, 5.03], [7.09, 3.9, 5.02], [0.11, 7.85, 9.56], [4.21, 7.79, 7.04], [3.17, 10.13, 7.88], [6.38, 10.98, 4.94], [3.73, 1.36, 7.96], [4.46, 7.04, 4.64], [8.71, 0.31, 0.49], [7.65, 6.93, 0.53], [10.61, 11.19, 2.32], [9.41, 6.58, 8.38], [3.74, 2.81, 1.95], [10.23, 0.94, 9.85], [5.19, 2.66, 9.87], [7.86, 4.59, 7.5], [2.98, 7.59, 2.55], [5.56, 5.5, 6.54], [10.25, 4.94, 6.56], [11.06, 7.59, 0.75], [9.09, 7.73, 5.59], [1.5, 2.93, 7.68], [9.06, 8.42, 10.15], [2.29, 8.6, 4.79], [5.81, 2.99, 7.24], [3.25, 7.99, 9.3], [1.45, 5.41, 7.22], [7.53, 8.87, 3.86], [2.68, 4.5, 3.4], [4.26, 8.15, 0.38], [1.59, 8.15, 7.22], [8.88, 10.37, 5.55], [7.67, 4.74, 2.3], [2.47, 10.02, 10.78], [3.65, 4.08, 8.42], [5.69, 10.65, 8.01], [4.47, 9.52, 3.69], [0.1, 2.98, 10.83], [4.8, 0.69, 3.14]], "Si": [[6.14, 1.7, 10.76], [2.46, 4.18, 7.33], [0.27, 1.46, 10.44], [9.74, 9.12, 6.16], [9.97, 7.97, 8.94], [9.11, 10.81, 1.77], [1.04, 8.16, 5.7], [2.22, 3.58, 4.6], [4.69, 2.85, 8.38], [6.62, 4.26, 6.53], [4.47, 1.43, 1.75], [10.58, 4.36, 10.62], [3.02, 8.51, 7.81], [10.1, 8.06, 1.95], [4.9, 10.97, 4.3], [2.19, 0.5, 5.14], [3.95, 4.38, 2.36], [7.63, 7.64, 4.9], [4.29, 11.13, 7.3], [3.48, 6.91, 1.17], [1.92, 1.42, 7.9], [6.53, 10.49, 9.5], [8.58, 5.73, 1.33], [7.98, 8.42, 11.35], [7.77, 10.4, 4.35], [5.21, 7.01, 6.07], [0.32, 5.29, 6.01], [8.71, 0.74, 10.31], [3.57, 8.19, 3.91], [0.49, 7.0, 10.9], [2.13, 11.05, 0.62], [0.44, 10.29, 2.91], [9.37, 5.04, 7.92], [6.81, 4.81, 3.65], [3.07, 8.55, 10.76]]}}, "density": {"method": "The volume that VASP's r²SCAN+rVV10 gave after the learned potential's quench.", "known_error": "It was 4% from the measured density (root mean square) in 45 oxide glasses and dense films.", "g_per_cm3": 2.32}, "thermal_conductivity": {"method": "Calculated by the harmonic theory of Allen and Feldman, in r²SCAN+rVV10 without spin, by our plane-wave PAW DFT code. That relaxed the cell's atoms again at its volume, to 0.003 eV/Å, and found its force constants by perturbation theory, at 500 eV and Γ. They were interpolated to 4×4×4 wavevectors, with the long-ranged forces of the Born charges. A mode's diffusivity sums its couplings to the others by the heat flux, and we gave that sum's delta function a Gaussian's standard deviation of 1.5 meV, which is four spacings of the lower half of the modes. The modes have Bose–Einstein statistics, and the structure is frozen at every temperature. Anharmonicity, the long free paths of sound waves, any electrons' heat and a film's interfaces are left out.", "known_error": "It usually reads low, and it failed its check on films. For about 55 bulk oxide glasses at room temperature, it gave a median 0.8 of the measured value, and 0.65 to 1.1 for eight in ten. About a quarter of those were measured as diffusivities, which we multiplied by our own heat capacities. For 19 oxide and nitride films the median was 0.8 too, but that range was 0.5 to 1.6, and it predicted the changes between one laboratory's films no better than assuming none. In–Zn and In–Ga–Zn oxides read 0.45 to 0.75, and no oxide of Hf or Zr could be checked. Other temperatures are nearly unchecked, and the cold values can be much lower still, as Si₃N₄'s was at 100 K.", "at_300_k_w_per_m_k": 0.922, "along_x_y_and_z_at_300_k_w_per_m_k": [0.954, 0.826, 0.987], "by_temperature_w_per_m_k": {"100 K": 0.444, "150 K": 0.627, "200 K": 0.757, "250 K": 0.851, "300 K": 0.922, "400 K": 1.02, "500 K": 1.08, "600 K": 1.12}}, "dielectric_response": {"method": "Perturbation theory in r²SCAN+rVV10 by our DFT code, on a shifted 2×2×2 mesh, with the ions' part from the harmonic modes at Γ. One soft mode can dominate that part in a cell.", "known_error": "These weren't themselves checked against measurements. In 356 oxide cells both constants were a median 2% above those of a method in VASP, whose static constant erred by about 25% against measured oxides. That one was 1.6 to 1.8 times too high for five of nine films with much La or Zr, and only 0.4 to 0.6 of the four highest measured constants, those of Nb₂O₅, SrTa₂O₆, LaLuO₃ and a bismuth borate.", "electronic_dielectric_constant": 2.28, "static_dielectric_constant": 4.17, "mean_born_charges_e": {"N": -1.86, "O": -1.63, "Si": 3.19}}, "run_times": ["r²SCAN+rVV10 relaxation, perturbation theory with a field and Allen–Feldman sums in our DFT code (103 atoms): 368 s on 16 vCPUs (AMD EPYC)."]}